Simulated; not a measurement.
{"formula": "EuYbSi4N7", "space_group": "P6_3mc", "property": "a calculation that gave no result", "of": {"calculation": "the vibrations' shifts with pressure"}, "method": {"name": "the vibrations' shifts with pressure, for the crystal as relaxed in r²SCAN", "program": "dft"}, "notes": ["The remaining notes are on the crystal's structure and ground state.", "r²SCAN can make the volume of a compound of divalent Eu 5% too small. r²SCAN binds trivalent Yb too weakly, by about 0.6 eV for each Yb atom beyond its usual error, and divalent YbCl₂ by 0.4, in our tests against measurement. It also puts Yb's filled 4f levels too high, which narrows the gap of a compound of divalent Yb or closes it.", "r²SCAN can give a metal moments that are too large, or that the real one lacks, and can choose the wrong order."], "caution": "The crystal's structure or ground state is in some doubt; see the notes after the results.", "structure": {"cell": {"a": 5.978, "c": 9.774}, "sites": [["Eu", "2b", "1/3", "2/3", 0], ["Yb", "2b", "1/3", "2/3", 0.3654], ["Si", "2a", 0, 0, 0.44], ["Si", "6c", 0.1735, 0.8265, 0.6742], ["N", "2a", 0, 0, 0.2497], ["N", "6c", 0.1534, 0.8466, 0.5008], ["N", "6c", 0.4897, 0.5103, 0.7257]], "relaxed_in": "r²SCAN", "starting_structure": "a measured one from the Crystallography Open Database"}, "ground_state": {"method": "r²SCAN", "program": "dft", "energy_above_hull_meV_per_atom": 0, "magnetic_order": "antiferromagnetic", "kind_of_order_is_decided_in_this_method": false}, "notes_on_the_results": {"notes": ["No shifts with pressure are given, since this state's structure is not its own minimum.", "The remaining notes are on the crystal's structure and ground state.", "The magnetic order is undecided, since the lowest states are too close to rank with confidence.", "Its orbitals stay ordered only under a strain of 1.5%, more than they cause, so that was kept, and its energy is a little above its minimum.", "A distortion to a lower symmetry shifts atoms by up to 0.01 Å, which is averaged out in the structure that is given.", "The ground state's Fermi level lies about 0.1 eV below a gap of about 1.8 eV, with 2 holes between them for every 26 atoms. r²SCAN puts europium's filled 4f states too high, which often closes a gap. In that functional the crystal's electrons nearly fill whole bands, so the real one may well be a semiconductor.", "A further run with spin–orbit coupling ended with markedly other moments than the ground state's, which may or may not be the coupling's doing."]}}